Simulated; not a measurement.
{"formula": "InAlP2", "space_group": "P-4m2", "property": "point defect", "of": {"defect": "P on In's site"}, "method": {"name": "r²SCAN supercell at one k-point, searched from several starting structures in PBEsol, corrected for its size, and set against HSE06's band edges, with the energies of the states that are stable or nearly so from a larger supercell of 96 atoms", "program": "VASP 6.6.1, with our DFT code for the band edges and the permittivity, and pydefect 0.10.1 for the correction", "known_error": "This sort of defect wasn't checked systematically, but donors' levels deeper than 0.1 eV were 0.4 eV from measured ones on average, and anion vacancies' 0.6 eV; formation energies were 0.5 eV off for Schottky and Frenkel pairs, nearly all in halides, and a like calculation of neutral oxygen vacancies was 0.8 eV off; those tests had no larger supercell."}, "notes": ["The remaining notes are on the crystal's structure and ground state.", "The gap in r²SCAN is typically 20 to 30% too narrow, by our tests."], "caution": "Some of these results are doubtful; see the notes after them.", "values": {"host_band_gap_eV": 2.27, "stable_charges": [2, 1, 0, -1, -2], "transition_levels": [{"charges": "+2/+1", "above_valence_band_eV": 0.97, "below_conduction_band_eV": 1.3}, {"charges": "+1/0", "above_valence_band_eV": 1.29, "below_conduction_band_eV": 0.98}, {"charges": "0/-1", "above_valence_band_eV": 1.8, "below_conduction_band_eV": 0.48}, {"charges": "-1/-2", "above_valence_band_eV": 2.21, "below_conduction_band_eV": 0.06}], "formation_energy_with_fermi_level_at_valence_band_top_eV": {"+2": -0.26, "+1": 0.71, "0": 2.01, "-1": 3.8, "-2": 6.01}, "formation_energy_with_fermi_level_in_mid_gap_eV": 1.85, "growth_for_these_energies": {"favours_the_defect": "most", "chemical_potentials_from_elements_at_0_K_eV": {"P": 0.0, "In": -0.76}, "in_equilibrium_with": ["the phases into which the crystal would decompose, in its place", "elemental P", "solid AlP from the Materials Project"]}, "opposite_growth": {"chemical_potentials_from_elements_at_0_K_eV": {"P": -0.76, "In": 0.0}, "in_equilibrium_with": ["the phases into which the crystal would decompose, in its place", "elemental In", "solid AlP from the Materials Project"], "adds_to_formation_energy_eV": 1.51}, "unpaired_electrons": {"+2": 0, "+1": 1, "0": 0, "-1": 1, "-2": 0}, "capture_of_a_carrier": {"charge_before": 0, "captures": "hole", "zero_phonon_line_eV": 1.3, "relaxation_energy_eV": 0.2, "mean_phonon_energy_meV": 36, "huang_rhys_factor": 5.5, "classical_barrier_to_nonradiative_capture_eV": 1.51, "emission_peak_if_radiative_eV": 1.1, "emission_width_at_300_K_eV": 0.26}}, "structure": {"cell": {"a": 4.017, "c": 5.693}, "sites": [["In", "1a", 0, 0, 0], ["Al", "1c", 0.5, 0.5, 0.5], ["P", "2g", 0, 0.5, 0.2725]], "relaxed_in": "r²SCAN", "starting_structure": "a calculated one, made by putting other elements into a structure from the Materials Project or the Crystallography Open Database and relaxing it with the learned potential PET-OMat"}, "ground_state": {"method": "r²SCAN", "program": "our DFT code", "energy_above_hull_meV_per_atom": 14, "magnetic_order": "none"}, "notes_on_the_results": {"notes": ["Charges from +2 to −2 were calculated, in a supercell of 48 atoms whose images lie 10.6 Å apart. There, at one mean-value k-point, away from Γ, VASP relaxed 16 defect structures with PBEsol, and then, with r²SCAN, the best at each charge that the defect held. A relaxation stops, often at its first step in the second functional, once it is predicted to gain under 4 meV more in the first or 8 meV in the second, and that gain is counted. One that runs out of steps may have up to 50 meV left. The size correction (after Kumagai and Oba) uses a static permittivity of 10.9.", "Aligned by the mean electrostatic potential, HSE06's valence-band top lies 0.28 eV below r²SCAN's, and its conduction-band bottom 0.08 eV above r²SCAN's, whose gap is 1.92 eV with the supercell's settings. Unless it is said below, a deep level stays put while those edges move, so its depth changes by that edge's shift.", "With r²SCAN, VASP also relaxed the states that are stable or nearly so in a larger supercell, of 96 atoms whose images lie 13.9 Å apart, and corrected them likewise. That changed their energies by −0.02 eV at +2, 0.00 eV at +1, +0.03 eV at 0, −0.03 eV at −1 and −0.04 eV at −2. The results include those changes, while the structures, the relaxation that follows a capture and any other state's energy are the first cell's. Counting from the valence-band top, the first cell alone gave (+2/+1) at 0.94 eV; (+1/0) at 1.27 eV; (0/−1) at 1.85 eV; (−1/−2) at 2.22 eV.", "At a charge of +2, it has 4 P at 2.26 Å, where In had 4 P at 2.54 Å. At a charge of +1, with one unpaired electron and 82% of the atoms' spin on five P, it has 4 P at 2.32 to 2.37 Å, where In had 4 P at 2.54 Å. At a charge of 0, it has 4 P at 2.39 to 2.46 Å, where In had 4 P at 2.54 Å. At a charge of −1, with one unpaired electron and 69% of the atoms' spin on two P, it has 3 P at 2.23 to 2.55 Å, where In had 4 P at 2.54 Å (of which 1 P is now 3.48 Å away), and lies 1.1 Å off the site. At a charge of −2, it has 2 P at 2.21 Å, where In had 4 P at 2.54 Å (of which 2 P are now 2.80 to 3.28 Å away), and lies 1.0 Å off the site.", "These energies put the crystal 14 meV per atom above its competing phases of other formulas, which is within the functional's error, so it is taken as level with them, which narrows the chemical potentials' range or fixes them.", "At a charge of 0 the defect can capture a hole from the valence-band top, which frees 1.30 eV. The atoms then move, by 1.6 amu^½ Å in mass-weighted distance, and give 0.20 eV to phonons, so the emission peaks at 1.10 eV. Of that relaxation, 0.05 eV is the correction for the cell's size, mostly for the ions' polarisation beyond it. The motion and its forces are only those within the cell. By the forces that set off that motion, the phonons' mean energy is 36 meV, and so the Huang–Rhys factor is 5.5. That makes the band 0.20 eV wide at half its height in the cold, and 0.26 eV at 300 K. The two states' parabolas cross 1.5 eV up, which is the classical barrier to capture without light. Any error in HSE06's gap passes into these energies. Stiff modes rule the phonons' mean energy, so the Huang–Rhys factor is a lower bound. In our tests in GaN, this method's emission peaks were 0.15 to 0.9 eV too low.", "That near the conduction-band bottom, and at so high a charge, (−1/−2) may not lie in the gap at all, given the error of the correction for the cell's size.", "With the Fermi level less than 0.13 eV above the valence-band top its energy is below zero, so it would form until it had pushed the Fermi level back.", "The level (−1/−2) lies inside r²SCAN's own conduction band, and would leave the gap if it moved with that edge to HSE06's. Only the nearest neighbours are listed, so longer bonds may be left out.", "The remaining notes are on the crystal's structure and ground state.", "Another structure of this formula, one from Alexandria in space group I-42d, lies 14 meV per atom below the crystal."]}, "run_times": {"this_property": ["Our DFT code, r²SCAN single point (4 atoms, 96 k-points): 8 s on 4 vCPUs (Intel Xeon Platinum 8259CL).", "Our DFT code, HSE06 single point with band energies (4 atoms, 108 k-points, bands at 2 k-points): 9 s on 16 vCPUs (AMD EPYC).", "Our DFT code, r²SCAN single point with band energies (4 atoms, 245 k-points, bands at 4 k-points): 7 s on 4 vCPUs (AMD EPYC 7R43).", "Our DFT code, r²SCAN DFPT Γ-point phonons, permittivity and Born charges with their ground state (4 atoms, 150 k-points, 700-point k-mesh for the density and further k-points of its own for the field's response): 51 s on 4 vCPUs (Intel Xeon).", "pydefect, finite-size charge corrections, 21 runs: 2 to 3 s each on 4 vCPUs, summing to 44 s.", "Its runs, timed or not, include those on the perfect crystal, and any on an element, but not those behind its hull of competing phases."]}}